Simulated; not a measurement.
{"material": "CoPt₃ on 4H-SiC(000-1)", "family": "contacts to silicon carbide", "design": {"semiconductor": "4H-SiC", "face": "(000-1)", "contact": "CoPt3"}, "name": "CoPt₃ on 4H-SiC(000-1)", "semiconductor": "4H-SiC", "semiconductor_face": "(000-1)", "contact": "CoPt3", "contact_structure": "relaxed from COD 1524398", "contact_space_group": "Pm-3m", "spin": "collinear, started from parallel moments", "terminating_element": null, "segregated_element": null, "method": "Periodic cells of alternating semiconductor and contact, each with two interfaces and its own orientation of the contact, which takes the strain. The learned potential PET-MAD chose each cell's endings and arrangement. Our DFT code then relaxed all but the semiconductor's middle in r²SCAN (PAW, 480 eV). A barrier joins r²SCAN's Fermi level to the bulk's HSE06 band edges through the electrostatic potential in that middle, with spin–orbit coupling in the valence edge. It is the named face's, and the interface energy is the mean of that face's and the opposite one's. The interface energy is against the bulk semiconductor and the strained contact, whose strain energy is r²SCAN's, at the chemical potentials given, which are in the middle of any range that is left free, and against the pure element for any added atoms. What any stress in that crystal adds to their difference is taken out. The comparison with measurements doesn't test that strain energy. The interface energy with no reservoir has each cell at the potentials that favour it least, of those that the two crystals allow. A relaxation has settled once its forces are under 0.12 eV/Å and the next step promises under 0.03 eV, or once they are under 0.35 eV/Å and two steps have gained under 0.03 eV.", "check_against_measurements": {"summary": "This method failed its comparison with measurements on such contacts. Against 8 published barriers of cleanly laid or reacted contacts on bare 6H-SiC, it was 0.39 eV off (root mean square), and 0.18 eV too high on average. Seven more, on oxygen-covered 3C-SiC, were 0.71 eV too low. Over all 15, the difference between two contacts was 0.51 eV off, which is worse than the 0.41 eV of predicting none, and had the right sign in only 12 of 23 pairs that differ by 0.2 eV or more. Most compounds, and interface energies, are unchecked. The calculated gaps are 0.11 to 0.14 eV under the measured ones in Hara's thesis (Kyoto University). So these values are this method's, and aren't known to be a real contact's.", "properties": {}}, "notes": ["on this polar face the barrier is rough, as the potential's slope in the semiconductor's middle is followed in a straight line to the face", "every interface is clean and at 0 K; the search lets the outer 3 to 4 Å of each crystal mix, which for a reactive metal can take up most or all of the contact, as that may be only 11 Å thick", "the search is short and can miss the lowest arrangement, and the barriers have no image lowering or band bending", "the k-mesh is shifted to leave out the zone's centre, so states at a band's very edge aren't sampled; a negative barrier means that the Fermi level lies in the band, and its size is rough", "VASP supplied the band edges' small steps from the k-mesh to the true extrema, and the spin–orbit shift", "the search could add or remove outer atoms, so the element that meets the contact needn't be the one that usually ends this face"], "caution": "Some of these results are doubtful; see the notes after them.", "electron_barrier_eV": 0.98, "hole_barrier_eV": 2.16, "hse06_band_gap_eV": 3.14, "interface_energy_J_per_m2": -0.58, "interface_energy_with_no_reservoir_J_per_m2": 0.3, "values_are": "means over the cells", "cells_without_a_result": 0, "barrier_standard_error_eV": 0.27, "barrier_standard_error_is": "from the 0.27 eV by which such a contact's cells usually scatter", "chemical_potentials_against_the_elements_eV": {"Si": -0.36, "C": -0.36, "Co": -0.28, "Pt": -0.09}, "cells": [{"contact_face": "(111)", "contact_strains_percent": [-2.7, -2.7], "area_angstrom2": 24.6, "formula": "C24Co4Pt18Si30", "electron_barrier_eV": 0.98, "hole_barrier_eV": 2.16, "interface_energy_J_per_m2": -0.58, "rough_electron_barrier_at_the_opposite_face_eV": 1.87, "k_mesh": [6, 6, 1], "largest_force_eV_per_angstrom": 0.075, "relaxation_settled": true, "thickest_mixed_layer_angstrom": 2.2, "contact_atoms": 22, "contact_atoms_over_3.6_angstrom_from_the_semiconductors": 8, "structure_from_the_learned_potential": {"lattice_angstrom": [[4.614, 2.664, 0.0], [-4.614, 2.664, 0.0], [-1.827, -1.543, 36.941]], "species": ["Co", "Pt", "Pt", "Pt", "Si", "Pt", "Pt", "Pt", "Si", "Si", "Si", "C", "C", "C", "Si", "Si", "Si", "C", "C", "C", "Si", "Si", "Si", "C", "C", "C", "Si", "Si", "Si", "C", "C", "C", "Si", "Si", "Si", "C", "C", "C", "Si", "Si", "Si", "C", "C", "C", "Si", "Si", "Si", "C", "C", "C", "Si", "Si", "Si", "C", "C", "C", "Si", "Si", "Si", "Pt", "Pt", "Pt", "Pt", "Si", "Si", "Co", "Pt", "Pt", "Pt", "Pt", "Pt", "Co", "Pt", "Pt", "Pt", "Co"], "cartesian_positions_angstrom": [[0.788, 3.035, -15.313], [-3.818, 3.028, -15.238], [-1.533, 1.665, -15.232], [-1.502, 4.354, -15.184], [0.007, 1.779, -13.324], [1.971, 2.916, -12.769], [-0.013, 4.835, -12.699], [-1.961, 2.913, -12.691], [1.564, 2.683, -10.437], [0.002, 5.302, -10.412], [-1.559, 2.679, -10.409], [1.522, 0.905, -9.766], [-1.522, 0.898, -9.764], [0.005, 3.531, -9.762], [1.533, 0.899, -7.878], [3.08, 3.559, -7.876], [0.003, 3.55, -7.876], [1.538, 4.446, -7.252], [-1.537, 4.444, -7.253], [-0.001, 1.78, -7.24], [-0.0, 1.78, -5.353], [1.538, 4.444, -5.357], [-1.537, 4.443, -5.358], [1.538, 0.892, -4.719], [-1.538, 0.891, -4.719], [0.001, 3.556, -4.719], [1.538, 0.888, -2.832], [-1.538, 0.888, -2.832], [0.0, 3.552, -2.832], [-1.538, 2.664, -2.209], [0.0, 0.0, -2.209], [1.538, 2.664, -2.209], [-1.538, 2.664, -0.315], [0.0, 0.0, -0.315], [1.538, 2.664, -0.315], [1.538, 0.888, 0.315], [-1.538, 0.888, 0.315], [0.0, 3.552, 0.315], [1.538, 0.888, 2.203], [-1.538, 0.888, 2.203], [0.0, 3.552, 2.203], [0.0, 1.776, 2.826], [1.538, 4.44, 2.826], [-1.538, 4.44, 2.826], [-0.004, 1.778, 4.716], [1.537, 4.434, 4.716], [-1.534, 4.441, 4.714], [1.539, 0.889, 5.329], [-1.54, 0.886, 5.368], [-0.001, 3.55, 5.371], [1.538, 0.887, 7.191], [-0.004, 3.548, 7.262], [-1.541, 0.885, 7.26], [-4.602, 2.667, 7.854], [-1.55, 2.663, 7.871], [1.533, 2.652, 7.879], [-4.288, 2.838, 9.7], [-1.852, 2.817, 9.73], [1.511, 2.306, 9.738], [3.378, 1.969, 11.15], [-0.33, 1.938, 11.273], [1.497, 4.077, 11.296], [1.609, 1.029, 13.117], [3.032, 3.039, 13.346], [0.416, 3.057, 13.382], [-0.34, 1.415, 14.861], [-2.856, 1.729, 14.904], [-0.933, 4.044, 14.973], [-1.832, 2.859, 17.187], [2.774, 2.866, 17.07], [0.516, 1.51, 17.138], [0.484, 4.184, 17.238], [4.339, 2.835, 19.431], [-0.265, 2.835, 19.41], [2.038, 4.167, 19.434], [2.033, 1.508, 19.422]]}, "structure_relaxed_in_r2scan": {"lattice_angstrom": [[4.614, 2.664, 0.0], [-4.614, 2.664, 0.0], [-1.828, -1.657, 37.084]], "species": ["Co", "Pt", "Pt", "Pt", "Si", "Pt", "Pt", "Pt", "Si", "Si", "Si", "C", "C", "C", "Si", "Si", "Si", "C", "C", "C", "Si", "Si", "Si", "C", "C", "C", "Si", "Si", "Si", "C", "C", "C", "Si", "Si", "Si", "C", "C", "C", "Si", "Si", "Si", "C", "C", "C", "Si", "Si", "Si", "C", "C", "C", "Si", "Si", "Si", "C", "C", "C", "Si", "Si", "Si", "Pt", "Pt", "Pt", "Pt", "Si", "Si", "Co", "Pt", "Pt", "Pt", "Pt", "Pt", "Co", "Pt", "Pt", "Pt", "Co"], "cartesian_positions_angstrom": [[0.812, 3.241, -15.301], [-3.8, 3.225, -15.239], [-1.501, 1.856, -15.232], [-1.487, 4.536, -15.217], [-0.018, 1.775, -13.22], [1.967, 2.906, -12.767], [0.006, 4.841, -12.715], [-1.955, 2.926, -12.652], [1.559, 2.681, -10.422], [0.002, 5.299, -10.414], [-1.556, 2.678, -10.382], [1.518, 0.902, -9.763], [-1.521, 0.894, -9.765], [0.004, 3.533, -9.757], [1.531, 0.895, -7.874], [3.082, 3.554, -7.875], [0.004, 3.544, -7.871], [1.541, 4.442, -7.249], [-1.537, 4.44, -7.25], [0.0, 1.776, -7.232], [-0.003, 1.782, -5.348], [1.538, 4.446, -5.356], [-1.538, 4.443, -5.355], [1.536, 0.895, -4.718], [-1.541, 0.891, -4.717], [0.001, 3.558, -4.716], [1.538, 0.888, -2.832], [-1.538, 0.888, -2.832], [0.0, 3.552, -2.832], [-1.538, 2.664, -2.209], [0.0, 0.0, -2.209], [1.538, 2.664, -2.209], [-1.538, 2.664, -0.315], [0.0, 0.0, -0.315], [1.538, 2.664, -0.315], [1.538, 0.888, 0.315], [-1.538, 0.888, 0.315], [0.0, 3.552, 0.315], [1.538, 0.888, 2.203], [-1.538, 0.888, 2.203], [0.0, 3.552, 2.203], [0.0, 1.776, 2.826], [1.538, 4.44, 2.826], [-1.538, 4.44, 2.826], [-0.005, 1.775, 4.717], [1.535, 4.436, 4.717], [-1.533, 4.442, 4.716], [1.54, 0.89, 5.326], [-1.542, 0.888, 5.364], [-0.001, 3.548, 5.364], [1.538, 0.884, 7.19], [-0.0, 3.547, 7.261], [-1.537, 0.883, 7.262], [-4.601, 2.665, 7.854], [-1.547, 2.662, 7.86], [1.536, 2.651, 7.869], [-4.286, 2.843, 9.702], [-1.846, 2.822, 9.717], [1.516, 2.306, 9.723], [3.376, 1.961, 11.156], [-0.317, 1.945, 11.278], [1.519, 4.089, 11.288], [1.559, 1.025, 13.089], [3.033, 3.006, 13.356], [0.441, 3.096, 13.391], [-0.206, 1.237, 14.98], [-2.798, 1.731, 14.909], [-0.967, 3.982, 14.969], [-1.784, 2.858, 17.268], [2.822, 2.88, 17.115], [0.568, 1.534, 17.305], [0.5, 4.196, 17.26], [4.351, 2.865, 19.531], [-0.253, 2.871, 19.545], [2.048, 4.194, 19.535], [2.069, 1.536, 19.564]]}}], "notes_on_the_results": {"notes": ["in its cell the two crystals have mixed, so the interface isn't abrupt: the barrier there is that of the mixed layer found, and not of the contact's own crystal and face, and the interface energy includes the heat of that reaction, as far as this thin cell and short search let it go", "the search could add or remove atoms at the chemical potentials given, as if from a reservoir, and the interface energy includes what that gained; had the two crystals been their only source, with pure elements left over, the same cells would give 0.30 J/m², or less if those elements reacted in turn", "the learned potential has no spin; in r²SCAN the moments were started parallel, and some may have turned over; no other start was tried, though another order may lie lower, and the real crystal may be antiferromagnetic or nonmagnetic"]}, "run_times": ["structure search with the learned potential PET-MAD, 3 runs (76 to 234 atoms): 470 to 942 s each on 16 vCPUs (AMD EPYC, Intel Xeon).", "r²SCAN relaxation in our DFT code (76 atoms): 575 s on 16 vCPUs (Intel Xeon).", "r²SCAN single point in our DFT code (76 atoms): 838 s on 16 vCPUs (Intel Xeon).", "r²SCAN relaxation of the bulk contact, strained and unstrained, in our DFT code (4 atoms): 58 s on 4 vCPUs (AMD EPYC)."]}